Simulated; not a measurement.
{"formula": "BaZnIn3", "space_group": "I-4m2", "property": "Bader charges", "method": {"name": "r²SCAN, with Bader's analysis of the density", "program": "our DFT code", "known_error": "In our tests on over 100 crystals, our DFT code's and VASP's mean charges of an element differed by 0.01 e in the median, and by about 0.3 e at most, in perchlorates, where our DFT code's match a calculation with all the electrons."}, "notes": ["Sites are numbered by element in the order of the structure's list, and are given only where an element's atoms differ by 0.05 e or more.", "A Bader charge is not an oxidation state: in a salt it's usually smaller, and in an alloy it also counts how the atoms share the space.", "Our own script averages the atoms' charges, and gives any maximum of the density on a bond between two like atoms of a non-metal or metalloid to those atoms.", "Electrons between the atoms, as in an electride, count as an atom's unless the density has a maximum there."], "caution": "The crystal's structure or ground state is in some doubt; see the notes after the results.", "structure": {"cell": {"a": 4.83, "c": 12.011}, "sites": [["Ba", "2a", 0, 0, 0], ["Zn", "2c", 0, 0.5, 0.25], ["In", "2d", 0, 0.5, 0.75], ["In", "4e", 0, 0, 0.3802]], "relaxed_in": "r²SCAN", "starting_structure": "a calculated one from the Open Quantum Materials Database"}, "values": {"mean_charges_e": {"Ba": 1.25, "Zn": -0.22, "In": -0.34}, "charges_of_unlike_sites_e": {"In1": -0.19, "In2": -0.42}, "mean_basin_volumes_Å3": {"Ba": 29.3, "Zn": 23.0, "In": 29.3}}, "ground_state": {"method": "r²SCAN", "program": "our DFT code", "energy_above_hull_meV_per_atom": 41, "magnetic_order": "none"}, "notes_on_the_results": {"notes": ["The remaining notes are on the crystal's structure and ground state.", "The crystal lies 41 meV per atom above another structure of this formula, one from the Materials Project in space group I4mm."]}, "run_times": {"this_property": ["Our DFT code, r²SCAN single point with Bader charges (5 atoms, 600 k-points): 24 s on 4 vCPUs (Intel Xeon)."]}}